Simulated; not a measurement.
{"fragment": "MoHCp", "formula": "MoC5H6", "abbreviations": {"Cp": "cyclopentadienyl, C5H5"}, "face": "tetragonal MoSi₂(110)", "about": "Part of a network of reactions for the thermal atomic layer deposition of MoSi2 on itself. The slab was cut from the crystal at rev-vdW-DF2's lattice (a = 3.215, c = 7.867 Å), and is 6.8 Å thick, with its lowest 50% of atoms held and Mo and Si outermost. In rev-vdW-DF2 its surface energy is 8% above that of the lowest face that was tried, (112), at chemical potentials midway between those of the film's equilibria with its two neighbouring solids. In rev-vdW-DF2's tests of this slab with Cl, CO and an adatom, a finer k-mesh than the energies' moved an energy of adsorption by up to 0.005 eV (0.2%), a wider cell (where the site was the same) by 0.007 eV (0.3%), and more held layers by 0.04 eV (2.1%), where the percentages are of those energies' mean size. The film is taken to be this form of the crystal, though it may grow in another, or be amorphous.", "method": "Plane-wave PAW DFT. rev-vdW-DF2 made the structures and vibrations, from starts that learned potentials proposed, and r²SCAN+rVV10, optB88-vdW and RPBE are single points on those structures. optB88-vdW is close kin to rev-vdW-DF2, so their agreement shows little, and RPBE has no dispersion, so it binds large fragments too weakly. A star marks what is adsorbed. Each fragment is alone in its cell on a clean face, where a film that grows is crowded and rough. Energies are electronic, with no zero-point energy unless they say so. The slab is Mo28Si56, with its lowest 42 atoms held, in a cell of 1.25 nm² by 25 Å, with a dipole correction. Its k-mesh is 2×2 shifted for structures and 3×3 for energies, which are extrapolated from a Gaussian smearing of 0.2 eV. Each energy had a search for lower electronic states. rev-vdW-DF2's also tested for a magnet, and the other methods have spin only where it found one. Free molecules and solids were relaxed in rev-vdW-DF2 too, in cells and meshes of their own, and each method has one cutoff for them and the slab. Atoms count as bonded within 1.22 times the sum of their covalent radii plus 0.1 Å, and hollows of different stacking aren't told apart. Wavenumbers are with the slab held still, so by the reduced mass the stretch of a bond to one of its atoms is too low, by up to about half where that atom is much the lighter.", "search": "The learned potential PET-MAD relaxed 112 starts, which were made by docking it at random sites. It then tried 96 changes to the lowest. Another learned potential relaxed 144 more starts. DFT relaxed 2 of the proposed structures.", "known_errors": ["Against 9 binding energies of H, O and small molecules on Ru, Rh and Ir, derived from measurements, the mean absolute error was 0.33 eV (29% of the mean size) in rev-vdW-DF2, 0.49 (43%) in r²SCAN+rVV10, 0.33 (29%) in optB88-vdW and 0.29 (25%) in RPBE. In rev-vdW-DF2, all of them were too strong. RPBE's error is mostly that of NH₃ and two alkanes, which it binds too weakly or not at all. In rev-vdW-DF2, 7 differences between them of over 0.2 eV (0.61 on average) were 25% off, and 100% had the right sign. So rev-vdW-DF2 missed our pass mark (0.2 eV and 25%, with differences under 50% off and 85% right in sign). Trends between faces are barely tested. No measured case had a halogen, a precursor or a large ligand, or was on Mo or a compound.", "In all 26 whole reactions that were checked against tabulated enthalpies (of metal halides, carbonyls and RuO₄), all four methods put the way from the gaseous precursor to the film too far uphill, by a mean 1.6 to 1.9 eV a molecule (47% to 57% of the mean size). Their spread doesn't show this error, and how it's shared among the steps is unknown.", "A random 75 early fragments were searched again, about three times as hard and from another seed. In rev-vdW-DF2 that found a state over 0.1 eV lower (3% of a mean formation energy) in 6 of them, by at most 0.8 eV. The larger ones among them had had about 50 to 65 starts on PET-MAD, where later ones have 112."], "formation_energy_eV": {"reaction": "Mo(solid) + 5 CH4(g) → MoH(Cp)* + 7 H2(g)", "rev-vdW-DF2": 3.96, "r²SCAN+rVV10": 4.5, "optB88-vdW": 3.96, "RPBE": 5.47, "range": "1.51 eV, 34% of their mean size (0.54 eV without RPBE)", "signs": "agree"}, "in_rev-vdW-DF2": {"bonded": "Mo to 2 Mo and 2 Si; C to 1 Mo; H to 1 Mo (×2)", "bonds_to_the_slab_Å": {"Mo1–Si(s)": [2.37, 2.4], "Mo1–Mo(s)": [2.68, 3.16], "C6–Mo(s)": [2.61], "H7–Mo(s)": [2.17], "H12–Mo(s)": [1.88]}, "own_bonds_Å": {"Mo1–C2": 2.35, "Mo1–C4": 2.31, "C2–C4": 1.43, "Mo1–C6": 2.28, "C4–C6": 1.44, "Mo1–C8": 2.32, "C6–C8": 1.44, "Mo1–C10": 2.37, "C2–C10": 1.42, "C8–C10": 1.42, "Mo1–H12": 1.88}, "bader_charge_e": -0.25, "bader_charges_e": {"Mo1": 0.62, "C2": -0.13, "C4": -0.13, "C6": -0.23, "C8": -0.12, "C10": -0.12}, "work_function_eV": {"clean": 4.45, "with_it": 3.98}, "d_band_centre_of_the_bonded_atoms_when_clean_eV": -0.11, "largest_move_of_a_slab_atom_Å": 0.27, "wavenumbers_cm-1": "76 86 115 153 171 197 332 352 364 429 577 585 777 783 794 813 826 873 913 952 1007 1023 1045 1091 1210 1266 1310 1333 1347 1391 1396 2744 3126 3133 3141 3148", "poses_and_their_eV_above_it_on_the_structures_mesh": [["Mo to 2 Mo and 2 Si; C to 1 Mo; H to 1 Mo (×2)", 0.0], ["Mo to 2 Mo and 2 Si; C to 1 Mo; H to 1 Mo (×2)", 0.09]], "structure_Å": "Mo1 0.00 0.00 1.83; C2 -0.24 -0.86 4.01; H3 0.62 -1.27 4.55; C4 -1.07 -1.59 3.11; H5 -1.02 -2.66 2.90; C6 -2.04 -0.68 2.58; H7 -3.00 -0.98 2.09; C8 -1.79 0.62 3.17; H9 -2.38 1.52 2.99; C10 -0.68 0.49 4.05; H11 -0.23 1.29 4.61; H12 1.73 0.73 1.84; Si(s) -0.84 1.47 0.14; Si(s) 0.11 -1.51 0.01; Mo(s) 1.77 0.74 -0.03; Mo(s) -2.45 -0.78 0.00"}, "run_times": ["a search for a fragment's poses with the learned potential PET-MAD (96 atoms): 733 s on 16 vCPUs (Intel Xeon).", "relaxations with a learned potential, and not DFT (96 atoms): 28 s on one shared H100.", "rev-vdW-DF2 relaxation of a slab, 3 runs (84 to 96 atoms): 23 to 174 s each on 16 vCPUs (AMD EPYC, Intel Xeon).", "rev-vdW-DF2 single point on a slab, with a search for lower electronic states, 3 runs (84 to 96 atoms): 23 to 321 s each on 16 vCPUs (AMD EPYC).", "r²SCAN+rVV10 single point on a slab, with a search for lower electronic states, 2 runs (84 to 96 atoms): 89 to 380 s each on 16 vCPUs (AMD EPYC, Intel Xeon).", "optB88-vdW single point on a slab, with a search for lower electronic states, 2 runs (84 to 96 atoms): 34 to 89 s each on 16 vCPUs (AMD EPYC, Intel Xeon).", "RPBE single point on a slab, with a search for lower electronic states, 2 runs (84 to 96 atoms): 37 to 39 s each on 16 vCPUs (AMD EPYC).", "rev-vdW-DF2 force constants of an adsorbate by finite differences in the DFT code, 2 runs (96 atoms): 488 to 619 s each on 16 vCPUs (AMD EPYC)."]}